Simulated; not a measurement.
{"series": "Guests put into the same voids of amorphous Cu₅₀Ta₅₀, in which only the guest changes", "guest": "K", "host": "amorphous Cu₅₀Ta₅₀", "what": "One extra K atom, put in turn into each cell's roomiest void and the roomiest that lies 4.5 Å or more from that, and the lowest way that was found out of the place in which it comes to rest. That can be the site of a host atom, which it has pushed away. These are single hops, often uphill or with neighbours moving too, and not a path across the film.", "method": "Plane-wave PAW DFT in our DFT code, in neutral cells at the host's own lattice, with a Gaussian smearing of 0.1 eV and no vibrational terms. r²SCAN relaxed the atoms to about 0.025 eV/Å, and ran climbing-image elastic bands to 0.06, at the one k-point (¼, ¼, ¼) and without the program's default test that a top has only one unstable direction. Its energies are single points with a search for lower electronic states, on a shifted 2×2×2 mesh, with a smooth cutoff centred on 510 eV, and are extrapolated to no smearing. PBEsol and RPBE have the same structures, scaled to the host's volume in that functional, with no relaxation or search of their own, so a very low barrier can come out negative. They start from r²SCAN's state, or for a foreign guest from V to Ni afresh, with a moment on it.", "search": "The learned potential PET-MAD-S 1.6 let the guest fall, up to six times, to any lower state that it found within 2 Å or behind a barrier under 0.3 eV. It then pulled it in up to 16 directions until it rested in a well 2 Å or more away, and relaxed up to six of those paths. r²SCAN ran up to four of the lowest. From r²SCAN's start, another learned potential then made bands to up to 32 points around the guest, and r²SCAN ran up to three of the lowest. Where r²SCAN met a lower start, both searches proposed again from there, for up to six rounds in all. r²SCAN's lowest band from the last start that moves the guest 1.8 Å or more is given, with any that ends in a well preferred.", "definitions": "The solution energy is the cell's with the guest, less the host's and that of an atom of the guest's element. Where the host relaxed to a lower state once the guest was taken out, that state is the reference (host_settled_by_eV). The barrier is the path's top over its start, and the top over the element is the sum of those two. Any settling of the glass along the path counts in its top and end. An element's reference is its crystal, relaxed in each functional: body-centred cubic K. A rate is (kT/h) exp(−barrier/kT), with that prefactor assumed, for a guest that is already at the start. It ignores the hop back, and so is no rate of diffusion. Neighbours lie within 0.45 Å of the sum of the two covalent radii. Charges and volumes are Bader's, and are null where the program warned of unstable basins at or beside the guest, and for Be, whose charges proved erratic. Moments are Hirshfeld's, and in a host that is otherwise no magnet a small one on the cell alone may be an artefact. atoms_near lists those within 3.6 Å of the guest, by their x, y and z from it in Å. band is at the one k-point, and gives each image's distance of the guest from its start in Å, and its energy in eV. Of the other bands, an unfinished one was usually stopped as too high, so its top is no saddle, and one to no well ends under 0.05 eV below its top. band's_warnings are the program's own codes. estimated_change_at_a_relaxed_volume_eV comes from the pressures and the bulk modulus, and isn't included in any value.", "lab_check": "This missed its check. In 16 scored cases in glasses of metals alone, the main method's mean barrier was on average 48% from the measured activation energy of diffusion (Hahn et al., 1987; Dörner and Mehrer, 1991; Sharma et al., 1994; Faupel et al., 2003; Rigoni et al., 2024), and too low in all, where our mark was 20%. So these single hops' barriers and rates shouldn't be taken for those of long-range diffusion. Changes between guests in one glass were off by a mean of 0.18 eV, or 65% of their measured size, and 8 of the 8 over 0.3 eV had the right sign. Ag's mean barrier in CuZr was 32% over a doubtful measurement that we had set aside beforehand. No solution energy was checked.", "known_errors": "Sites differ, so in nitrides and carbides a case's mean solution energy has a standard error of about 0.24 eV (34% of its typical size), and its mean barrier one of 0.23 eV (18%). In other hosts those are 0.16 eV (26%) and 0.18 eV (16%). A missed path leaves a barrier too high, and a missed site leaves a solution energy too high and usually its barrier too low. A settling of the glass that no run exposed counts as binding, and leaves a solution energy too low. The later rounds of the search lowered the first round's top by over 0.1 eV in 161 of 791 voids. In 5% of hops the motion across the top is chiefly the host's, so the barrier of the guest's own step may differ. In 15 cases, a search twice as hard from another seed moved 90 solution energies by a mean of 0.24 eV (31% of their mean size): 22 down and 14 up by over 0.1 eV, and at worst by 2.0. It moved 88 barriers by a mean of 0.29 eV (22% of their mean size): 22 down and 24 up by over 0.1 eV, and at worst by 2.5. It moved those 15 cases' mean barriers by a mean of 0.16 eV (12% of their mean size). Going from the one k-point to the mesh moved 1309 barriers of voids and vacancies by a mean of 0.05 eV (5% of their mean size), and a 3×3×3 mesh then moved 16 voids' barriers by a mean of 0.02 eV (1% of their mean size). VASP's r²SCAN, on the same structures, differed from 23 barriers by a mean of 0.005 eV (0.5% of their mean size). The test of a top's order left 13 voids' barriers unchanged, 12 of them in metallic glasses. Three more, in trial cells of nitrides, gave no comparison, as the repeat found a lower start. No larger cell was tried.", "the_host": {"cells": "3 periodic cells with no surface, chosen from four or five for a low energy and no strong Bragg peak, though so small a cell can be partly ordered or demixed. Learned potentials quenched them from the melt (NEP89, under 1 GPa, at about 2 K/ps; PET-MAD-S 1.6 at about 50 K/ps). The learned PET-MAD-S 1.6 annealed each briefly and kept whichever of 550 or more local disturbances, swaps of unlike atoms among them, lowered it, and r²SCAN relaxed it to about zero stress. Such a glass can still settle further, and a deposited film can be more porous, less pure or crystalline.", "atoms_in_a_cell": {"Cu": 50, "Ta": 50}, "in_r²SCAN_without_spin": {"density_g_cm3": 13.54, "one_cell's_rough_bulk_modulus_GPa": 190, "states_at_the_Fermi_level_per_eV_and_atom": 0.66}}, "over_the_voids": {"solution_energy_eV": {"count": 6, "mean": {"r²SCAN": 4.28, "PBEsol": 4.24, "RPBE": 4.29}, "r²SCAN's_range": [3.42, 5.93], "r²SCAN's_standard_error": 0.38, "methods'_agreement_beyond_0.05_eV": {"on_each_member's_sign": {"agree": 6, "disagree": 0}, "on_each_pair's_order": {"agree": 14, "disagree": 0, "too_close_to_tell": 1}}}, "barrier_eV": {"count": 6, "mean": {"r²SCAN": 1.44, "PBEsol": 1.42, "RPBE": 1.32}, "r²SCAN's_range": [0.78, 2.55], "r²SCAN's_standard_error": 0.27, "methods'_agreement_beyond_0.05_eV": {"on_each_member's_sign": {"agree": 6, "disagree": 0}, "on_each_pair's_order": {"agree": 13, "disagree": 0, "too_close_to_tell": 2}}}, "top_over_the_element_eV": {"count": 6, "mean": {"r²SCAN": 5.72, "PBEsol": 5.67, "RPBE": 5.62}, "r²SCAN's_range": [4.56, 6.71], "r²SCAN's_standard_error": 0.38, "methods'_agreement_beyond_0.05_eV": {"on_each_member's_sign": {"agree": 6, "disagree": 0}, "on_each_pair's_order": {"agree": 13, "disagree": 1, "too_close_to_tell": 1}}}}, "voids": [{"cell": 1, "took_the_site_of_a_host_atom": "Ta", "solution_energy_eV": {"r²SCAN": 4.09, "PBEsol": 4.09, "RPBE": 3.91}, "barrier_eV": {"r²SCAN": 2.55, "PBEsol": 2.39, "RPBE": 2.33}, "top_over_the_element_eV": {"r²SCAN": 6.63, "PBEsol": 6.49, "RPBE": 6.23}, "end_over_start_eV": {"r²SCAN": 2.36, "PBEsol": 2.16, "RPBE": 2.04}, "log10_of_the_hop's_rate_per_s": {"100 °C": {"r²SCAN": -21.5, "PBEsol": -19.4, "RPBE": -18.5, "spread": 3.0}, "400 °C": {"r²SCAN": -5.9, "PBEsol": -4.8, "RPBE": -4.3, "spread": 1.6}}, "in_r²SCAN": {"start's_distance_from_the_void_Å": 3.2, "at_the_start": {"neighbours": {"Cu": {"count": 12, "shortest_Å": 2.63, "mean_Å": 3.0}, "Ta": {"count": 6, "shortest_Å": 2.98, "mean_Å": 3.44}}, "charge_e": 0.57, "volume_Å³": 13.9, "moment_μB": 0.0, "atoms_near": "Cu -2.21 1.09 -0.91; Cu -1.04 -0.88 2.40; Cu 1.25 -2.10 1.39; Cu 1.03 2.33 1.23; Cu -1.80 -1.78 -1.29; Cu 1.04 0.10 2.69; Cu 2.66 0.50 1.05; Ta 0.46 0.95 -2.78; Cu -1.55 2.33 1.01; Ta 2.50 -0.96 -1.49; Cu -2.82 -0.88 0.82; Cu 2.32 1.95 -0.89; Cu 0.06 -1.66 -2.91; Ta -1.27 -3.04 1.17; Ta -0.21 3.32 -1.15; Ta 0.39 -3.34 -1.03"}, "host_atoms_displaced_over_1_Å_at_the_start": {"Cu": 3, "Ta": 2}, "rise_in_the_cell's_pressure_on_insertion_GPa": 3.95, "estimated_change_at_a_relaxed_volume_eV": {"solution_energy": -0.38, "barrier": -0.06}, "at_the_top": {"neighbours": {"Cu": {"count": 9, "shortest_Å": 2.59, "mean_Å": 3.12}, "Ta": {"count": 7, "shortest_Å": 2.64, "mean_Å": 3.21}}, "charge_e": 0.44, "volume_Å³": 13.5, "moment_μB": 0.0, "atoms_near": "Cu -0.50 1.12 2.29; Ta -1.61 -0.57 -2.02; Cu 2.03 1.69 -0.17; Cu 1.07 -0.84 2.29; Cu -1.82 -1.38 1.46; Ta 1.11 -2.40 -0.61; Ta -1.79 2.26 -0.17; Cu 1.86 -0.35 -2.32; Ta 3.25 -0.56 0.45; Ta 0.81 2.43 -2.15; Cu -3.42 -0.18 -0.03; Cu -2.87 0.95 1.95"}, "moving_most_across_the_top": "Cu, 2.7 Å from the guest", "at_the_end": {"neighbours": {"Cu": {"count": 7, "shortest_Å": 2.71, "mean_Å": 2.94}, "Ta": {"count": 7, "shortest_Å": 2.83, "mean_Å": 3.1}}, "charge_e": 0.46, "volume_Å³": 13.6, "moment_μB": 0.0}, "jump_Å": 3.13, "neighbours_left_behind": 11, "other_atoms_that_moved_over_1_Å": ["Cu 2.8", "Cu 2.5", "Ta 1.1"], "band": [[0.0, 0.0], [0.1, 0.09], [0.3, 0.31], [0.6, 0.71], [1.0, 1.38], [1.4, 2.12], [1.8, 2.39], [2.1, 2.49], [2.4, 2.42], [2.8, 2.39], [3.1, 2.36]], "moved_with_spin": false, "rise_in_the_cell's_pressure_from_start_to_top_GPa": 0.29}}, {"cell": 1, "solution_energy_eV": {"r²SCAN": 5.93, "PBEsol": 5.81, "RPBE": 5.86}, "barrier_eV": {"r²SCAN": 0.78, "PBEsol": 0.83, "RPBE": 0.61}, "top_over_the_element_eV": {"r²SCAN": 6.71, "PBEsol": 6.64, "RPBE": 6.48}, "end_over_start_eV": {"r²SCAN": 0.54, "PBEsol": 0.69, "RPBE": 0.39}, "log10_of_the_hop's_rate_per_s": {"100 °C": {"r²SCAN": 2.4, "PBEsol": 1.7, "RPBE": 4.6, "spread": 2.9}, "400 °C": {"r²SCAN": 7.3, "PBEsol": 6.9, "RPBE": 8.6, "spread": 1.7}}, "in_r²SCAN": {"start's_distance_from_the_void_Å": 1.3, "at_the_start": {"neighbours": {"Cu": {"count": 7, "shortest_Å": 2.5, "mean_Å": 2.92}, "Ta": {"count": 8, "shortest_Å": 2.64, "mean_Å": 3.26}}, "charge_e": null, "moment_μB": 0.0, "atoms_near": "Cu -0.12 2.40 -0.69; Cu 0.27 -1.36 2.23; Ta 1.11 -2.39 -0.26; Cu -2.26 0.84 -1.12; Cu 0.07 0.70 -2.63; Cu 2.12 1.33 -1.32; Ta 1.41 1.18 2.21; Ta -1.71 1.14 2.05; Ta -1.36 -1.82 -2.09; Cu 1.43 -1.43 -2.78; Ta -3.23 -1.07 0.63; Ta 3.09 -1.18 1.32; Ta -1.29 -3.30 0.49"}, "host_atoms_displaced_over_1_Å_at_the_start": {"Cu": 1, "Ta": 1}, "rise_in_the_cell's_pressure_on_insertion_GPa": 3.68, "estimated_change_at_a_relaxed_volume_eV": {"solution_energy": -0.33, "barrier": -0.17}, "at_the_top": {"neighbours": {"Cu": {"count": 10, "shortest_Å": 2.6, "mean_Å": 3.04}, "Ta": {"count": 7, "shortest_Å": 2.77, "mean_Å": 3.39}}, "charge_e": 0.53, "volume_Å³": 14.1, "moment_μB": 0.0, "atoms_near": "Cu -2.31 -0.28 -1.15; Cu 0.09 -0.35 -2.58; Cu 2.25 0.35 -1.45; Ta 1.37 0.05 2.41; Cu 0.20 2.50 1.52; Ta -1.69 -0.24 2.39; Cu -1.18 2.74 -0.56; Ta 0.98 -2.95 -0.25; Cu -2.11 1.92 1.33; Cu 0.13 -2.31 2.22; Cu -1.43 1.54 -2.62; Cu 0.80 2.17 -2.46; Ta 2.03 2.75 -0.19; Cu 3.33 0.59 0.67"}, "moving_most_across_the_top": "Cu, 3.0 Å from the guest", "at_the_end": {"neighbours": {"Cu": {"count": 10, "shortest_Å": 2.44, "mean_Å": 2.9}, "Ta": {"count": 8, "shortest_Å": 3.13, "mean_Å": 3.66}}, "charge_e": 0.58, "volume_Å³": 14.3, "moment_μB": 0.0}, "jump_Å": 2.46, "neighbours_left_behind": 7, "other_atoms_that_moved_over_1_Å": ["Cu 2.6", "Cu 1.6", "Cu 1.6", "Ta 1.3", "Ta 1.3"], "band": [[0.0, 0.0], [0.3, 0.4], [0.7, 0.53], [0.8, 0.57], [1.0, 0.75], [1.2, 0.2], [1.4, -0.09], [1.5, 0.32], [1.7, 0.15], [2.1, 0.34], [2.5, 0.39]], "band's_warnings": ["neb_end_point"], "other_bands'_tops_eV": ["1.69", "1.90 (unfinished)", "1.92 (unfinished)"], "moved_with_spin": false, "rise_in_the_cell's_pressure_from_start_to_top_GPa": 0.85}}, {"cell": 2, "took_the_site_of_a_host_atom": "Cu", "solution_energy_eV": {"r²SCAN": 3.42, "PBEsol": 3.44, "RPBE": 3.59}, "barrier_eV": {"r²SCAN": 1.13, "PBEsol": 1.07, "RPBE": 1.03}, "top_over_the_element_eV": {"r²SCAN": 4.56, "PBEsol": 4.51, "RPBE": 4.62}, "end_over_start_eV": {"r²SCAN": 0.54, "PBEsol": 0.6, "RPBE": 0.46}, "log10_of_the_hop's_rate_per_s": {"100 °C": {"r²SCAN": -2.4, "PBEsol": -1.5, "RPBE": -1.0, "spread": 1.4}, "400 °C": {"r²SCAN": 4.7, "PBEsol": 5.2, "RPBE": 5.4, "spread": 0.7}}, "in_r²SCAN": {"start's_distance_from_the_void_Å": 1.2, "at_the_start": {"neighbours": {"Cu": {"count": 14, "shortest_Å": 2.7, "mean_Å": 3.02}, "Ta": {"count": 4, "shortest_Å": 3.06, "mean_Å": 3.33}}, "charge_e": 0.59, "volume_Å³": 14.0, "moment_μB": 0.0, "atoms_near": "Cu 1.25 -1.98 -1.34; Cu 1.41 0.20 2.44; Cu -2.58 -0.92 -0.74; Cu 2.49 -1.23 0.60; Cu -0.91 -0.90 -2.57; Cu -0.94 0.40 2.69; Cu 1.63 0.00 -2.46; Cu -0.90 -2.79 -0.59; Cu -2.06 -1.61 1.58; Ta 0.71 2.59 1.47; Cu 0.17 -2.12 2.28; Cu 2.87 1.13 0.51; Ta -2.66 1.46 0.79; Cu -2.24 1.18 -1.85; Cu 0.00 1.48 -2.78; Ta -0.90 3.17 -1.13"}, "host_atoms_displaced_over_1_Å_at_the_start": {"Cu": 5}, "rise_in_the_cell's_pressure_on_insertion_GPa": 3.4, "estimated_change_at_a_relaxed_volume_eV": {"solution_energy": -0.29, "barrier": -0.01}, "at_the_top": {"neighbours": {"Cu": {"count": 13, "shortest_Å": 2.42, "mean_Å": 2.89}, "Ta": {"count": 4, "shortest_Å": 3.02, "mean_Å": 3.59}}, "charge_e": 0.55, "volume_Å³": 13.2, "moment_μB": 0.0, "atoms_near": "Cu 1.77 1.23 -1.10; Cu -1.95 -1.17 1.39; Cu -2.38 -0.45 -1.12; Cu -0.57 0.96 2.46; Cu -0.53 -2.39 -1.17; Cu 1.72 -1.02 -1.89; Cu 0.35 -1.69 2.16; Cu 1.76 0.76 2.10; Cu 2.88 -0.55 0.21; Cu -0.63 -0.48 -2.87; Ta -2.26 1.95 0.43; Cu 1.59 -2.77 0.23; Cu -1.79 1.64 -2.22; Ta 1.12 3.08 1.08; Cu 0.75 1.55 -3.14"}, "moving_most_across_the_top": "Cu, 2.4 Å from the guest", "at_the_end": {"neighbours": {"Cu": {"count": 11, "shortest_Å": 2.62, "mean_Å": 2.92}, "Ta": {"count": 6, "shortest_Å": 2.99, "mean_Å": 3.73}}, "charge_e": 0.59, "volume_Å³": 14.3, "moment_μB": 0.0}, "jump_Å": 2.06, "neighbours_left_behind": 8, "other_atoms_that_moved_over_1_Å": ["Cu 3.9", "Cu 2.7", "Cu 1.6", "Cu 1.3", "Cu 1.2"], "band": [[0.0, 0.0], [0.2, 0.22], [0.5, 0.84], [0.7, 1.14], [1.0, 0.81], [1.2, 0.36], [1.4, 0.44], [1.6, 0.88], [1.9, 1.09], [2.1, 0.92], [2.1, 0.63]], "band's_warnings": ["neb_end_point"], "other_bands'_tops_eV": ["1.60 (unfinished)", "2.24 (unfinished)"], "moved_with_spin": false, "rise_in_the_cell's_pressure_from_start_to_top_GPa": 0.06}}, {"cell": 2, "took_the_site_of_a_host_atom": "Ta", "solution_energy_eV": {"r²SCAN": 4.61, "PBEsol": 4.52, "RPBE": 4.63}, "barrier_eV": {"r²SCAN": 1.67, "PBEsol": 1.74, "RPBE": 1.69}, "top_over_the_element_eV": {"r²SCAN": 6.27, "PBEsol": 6.26, "RPBE": 6.32}, "end_over_start_eV": {"r²SCAN": 0.39, "PBEsol": 0.41, "RPBE": 0.42}, "log10_of_the_hop's_rate_per_s": {"100 °C": {"r²SCAN": -9.6, "PBEsol": -10.6, "RPBE": -10.0, "spread": 1.0}, "400 °C": {"r²SCAN": 0.7, "PBEsol": 0.1, "RPBE": 0.5, "spread": 0.6}}, "in_r²SCAN": {"start's_distance_from_the_void_Å": 1.9, "at_the_start": {"neighbours": {"Cu": {"count": 9, "shortest_Å": 2.55, "mean_Å": 2.97}, "Ta": {"count": 7, "shortest_Å": 2.98, "mean_Å": 3.34}}, "charge_e": 0.53, "volume_Å³": 13.9, "moment_μB": 0.0, "atoms_near": "Cu -1.53 1.07 -1.74; Cu -0.77 -0.85 2.42; Cu 1.44 -1.46 1.82; Cu -0.44 -2.82 0.16; Cu -2.55 -1.21 0.50; Cu -1.59 -1.64 -1.79; Ta 1.51 1.45 2.12; Ta 0.98 2.80 -0.47; Ta 0.75 -0.87 -2.90; Ta 2.81 0.43 -1.38; Cu -1.36 1.34 2.63; Cu 0.66 1.71 -2.79; Cu -0.82 3.19 1.31; Ta -3.08 1.67 0.54; Ta 2.66 -2.34 -0.26"}, "host_atoms_displaced_over_1_Å_at_the_start": {"Cu": 3, "Ta": 1}, "rise_in_the_cell's_pressure_on_insertion_GPa": 3.52, "estimated_change_at_a_relaxed_volume_eV": {"solution_energy": -0.31, "barrier": -0.12}, "at_the_top": {"neighbours": {"Cu": {"count": 8, "shortest_Å": 2.52, "mean_Å": 2.91}, "Ta": {"count": 9, "shortest_Å": 3.04, "mean_Å": 3.5}}, "charge_e": 0.55, "volume_Å³": 14.2, "moment_μB": 0.0, "atoms_near": "Cu -1.92 -0.04 -1.64; Cu 1.48 -0.08 2.09; Cu -1.77 1.78 0.70; Cu -0.88 0.60 2.66; Ta 2.85 -1.04 0.03; Cu -1.82 -2.48 0.23; Ta 0.47 0.51 -3.04; Cu -3.03 -0.19 0.78; Ta 1.35 -2.32 -1.73; Cu -1.11 -2.24 -2.04; Cu -1.49 2.54 -1.49; Ta 2.60 1.78 -1.21; Ta 1.20 2.60 1.97; Ta 1.27 -2.88 1.61; Ta -1.80 -1.64 2.64"}, "moving_most_across_the_top": "Cu, 2.6 Å from the guest", "at_the_end": {"neighbours": {"Cu": {"count": 8, "shortest_Å": 2.53, "mean_Å": 2.91}, "Ta": {"count": 9, "shortest_Å": 2.96, "mean_Å": 3.49}}, "charge_e": 0.53, "volume_Å³": 13.9, "moment_μB": 0.0}, "jump_Å": 2.28, "neighbours_left_behind": 7, "other_atoms_that_moved_over_1_Å": ["Cu 2.7", "Cu 2.7", "Cu 2.6", "Cu 2.5"], "band": [[0.0, 0.0], [0.2, 0.15], [0.5, 0.41], [0.7, 0.76], [0.9, 1.33], [1.1, 1.54], [1.2, 1.51], [1.4, 1.66], [1.6, 1.28], [1.9, 0.62], [2.3, 0.35]], "other_bands'_tops_eV": ["1.79", "2.28 (unfinished)"], "moved_with_spin": false, "rise_in_the_cell's_pressure_from_start_to_top_GPa": 0.62}}, {"cell": 3, "solution_energy_eV": {"r²SCAN": 4.21, "PBEsol": 4.17, "RPBE": 4.25}, "barrier_eV": {"r²SCAN": 0.82, "PBEsol": 0.84, "RPBE": 0.75}, "top_over_the_element_eV": {"r²SCAN": 5.03, "PBEsol": 5.01, "RPBE": 5.0}, "end_over_start_eV": {"r²SCAN": -0.02, "PBEsol": 0.04, "RPBE": 0.02}, "log10_of_the_hop's_rate_per_s": {"100 °C": {"r²SCAN": 1.9, "PBEsol": 1.5, "RPBE": 2.7, "spread": 1.2}, "400 °C": {"r²SCAN": 7.0, "PBEsol": 6.9, "RPBE": 7.5, "spread": 0.6}}, "in_r²SCAN": {"start's_distance_from_the_void_Å": 2.3, "at_the_start": {"neighbours": {"Cu": {"count": 8, "shortest_Å": 2.64, "mean_Å": 2.99}, "Ta": {"count": 12, "shortest_Å": 2.7, "mean_Å": 3.65}}, "charge_e": 0.59, "volume_Å³": 14.6, "moment_μB": 0.0, "atoms_near": "Cu 1.29 -0.37 2.27; Ta -1.17 2.18 -1.08; Cu 1.04 -2.42 0.62; Cu 0.75 0.60 -2.75; Cu -2.42 -1.07 1.24; Cu -0.53 -1.96 -2.17; Cu 1.35 2.44 -1.17; Cu -1.71 -2.74 -0.32; Ta -1.58 0.93 2.82; Ta 2.19 -1.86 -1.89; Cu -1.15 2.97 1.44; Ta 3.19 0.55 -1.32; Ta -3.37 -0.69 -1.06; Ta -0.75 -1.90 2.96"}, "host_atoms_displaced_over_1_Å_at_the_start": {"Cu": 4, "Ta": 1}, "rise_in_the_cell's_pressure_on_insertion_GPa": 3.92, "estimated_change_at_a_relaxed_volume_eV": {"solution_energy": -0.37, "barrier": 0.0}, "at_the_top": {"neighbours": {"Cu": {"count": 8, "shortest_Å": 2.56, "mean_Å": 3.02}, "Ta": {"count": 8, "shortest_Å": 2.86, "mean_Å": 3.3}}, "charge_e": 0.5, "volume_Å³": 13.9, "moment_μB": 0.0, "atoms_near": "Cu 1.62 -1.33 1.47; Cu -1.65 -2.07 -0.04; Cu -2.00 -0.15 1.85; Ta -0.93 2.71 -0.02; Cu -0.56 -1.63 -2.32; Ta 1.92 2.05 0.78; Cu 1.26 1.84 -1.89; Ta 2.74 -0.65 -0.96; Ta -3.17 0.33 -0.35; Ta -1.67 1.00 -2.61; Ta 1.19 -3.03 -0.64; Cu -0.19 -2.85 1.73; Cu 1.57 0.73 2.92"}, "moving_most_across_the_top": "Cu, 2.9 Å from the guest", "at_the_end": {"neighbours": {"Cu": {"count": 10, "shortest_Å": 2.67, "mean_Å": 3.1}, "Ta": {"count": 8, "shortest_Å": 2.85, "mean_Å": 3.39}}, "charge_e": 0.54, "volume_Å³": 14.0, "moment_μB": 0.0}, "jump_Å": 2.56, "neighbours_left_behind": 10, "other_atoms_that_moved_over_1_Å": ["Cu 3.0", "Ta 2.8", "Cu 2.4", "Cu 2.4", "Cu 2.2", "Cu 2.2", "Ta 1.1", "Cu 1.0"], "band": [[0.0, 0.0], [0.1, 0.18], [0.3, 0.26], [0.8, 0.66], [1.0, 0.73], [1.1, 0.88], [1.1, 0.81], [1.4, 0.9], [1.9, 0.77], [2.4, 0.44], [2.6, 0.06]], "other_bands'_tops_eV": ["1.04", "2.10 (unfinished)"], "moved_with_spin": false, "rise_in_the_cell's_pressure_from_start_to_top_GPa": -0.02}}, {"cell": 3, "took_the_site_of_a_host_atom": "Cu", "solution_energy_eV": {"r²SCAN": 3.42, "PBEsol": 3.43, "RPBE": 3.53}, "barrier_eV": {"r²SCAN": 1.68, "PBEsol": 1.67, "RPBE": 1.53}, "top_over_the_element_eV": {"r²SCAN": 5.1, "PBEsol": 5.09, "RPBE": 5.05}, "end_over_start_eV": {"r²SCAN": 1.16, "PBEsol": 1.11, "RPBE": 1.05}, "log10_of_the_hop's_rate_per_s": {"100 °C": {"r²SCAN": -9.8, "PBEsol": -9.6, "RPBE": -7.7, "spread": 2.1}, "400 °C": {"r²SCAN": 0.6, "PBEsol": 0.7, "RPBE": 1.7, "spread": 1.1}}, "in_r²SCAN": {"start's_distance_from_the_void_Å": 3.6, "at_the_start": {"neighbours": {"Cu": {"count": 12, "shortest_Å": 2.64, "mean_Å": 3.08}, "Ta": {"count": 6, "shortest_Å": 3.04, "mean_Å": 3.39}}, "charge_e": 0.58, "volume_Å³": 14.3, "moment_μB": 0.0, "atoms_near": "Cu -0.91 -2.08 1.35; Cu 1.51 2.16 0.25; Cu -0.31 -2.57 -1.04; Cu -0.11 0.75 -2.80; Cu -2.76 -0.36 0.90; Cu 1.25 -0.63 2.57; Cu 1.60 -1.22 -2.20; Ta -1.81 2.40 0.44; Ta 2.93 -0.85 0.23; Cu 0.18 2.17 2.39; Cu 1.94 1.56 -2.08; Ta -2.62 0.66 -1.83; Cu -1.16 -1.43 -2.96; Cu -2.84 -1.77 -1.16; Ta -0.24 3.12 -1.73"}, "host_atoms_displaced_over_1_Å_at_the_start": {"Cu": 6}, "rise_in_the_cell's_pressure_on_insertion_GPa": 3.63, "estimated_change_at_a_relaxed_volume_eV": {"solution_energy": -0.32, "barrier": -0.04}, "at_the_top": {"neighbours": {"Cu": {"count": 8, "shortest_Å": 2.7, "mean_Å": 2.87}, "Ta": {"count": 9, "shortest_Å": 2.72, "mean_Å": 3.43}}, "charge_e": 0.54, "volume_Å³": 13.6, "moment_μB": 0.0, "atoms_near": "Cu 2.03 0.92 -1.52; Ta -1.96 1.49 -1.15; Cu 0.75 -0.85 -2.50; Cu 1.57 2.10 0.85; Cu 1.67 -1.91 1.14; Cu -0.29 -2.80 -0.15; Ta -1.07 -1.63 2.13; Cu -2.30 -1.68 -0.57; Cu 3.05 0.01 0.56; Cu -2.91 0.47 1.08; Ta 1.19 0.29 2.96; Ta 0.39 3.29 -1.02; Ta -1.55 2.93 1.16"}, "moving_most_across_the_top": "Cu, 2.7 Å from the guest", "at_the_end": {"neighbours": {"Cu": {"count": 9, "shortest_Å": 2.72, "mean_Å": 3.11}, "Ta": {"count": 10, "shortest_Å": 2.79, "mean_Å": 3.43}}, "charge_e": 0.52, "volume_Å³": 14.0, "moment_μB": 0.0}, "jump_Å": 2.88, "neighbours_left_behind": 7, "other_atoms_that_moved_over_1_Å": ["Cu 3.0", "Cu 3.0", "Cu 1.9", "Cu 1.9", "Cu 1.3", "Cu 1.2", "Ta 1.0", "Cu 1.0"], "band": [[0.0, 0.0], [0.2, 0.34], [0.4, 0.48], [0.6, 0.62], [1.1, 0.85], [1.4, 1.29], [1.7, 1.58], [2.0, 1.66], [2.4, 1.58], [2.7, 1.37], [2.9, 1.21]], "other_bands'_tops_eV": ["2.32 (unfinished)", "2.36 (unfinished)", "3.09 (unfinished)"], "moved_with_spin": false, "rise_in_the_cell's_pressure_from_start_to_top_GPa": 0.23}}], "run_times": ["a search for paths on the learned potential PET-MAD-S 1.6 (101 atoms): 4,826 s on 16 vCPUs (AMD EPYC).", "r²SCAN relaxations and elastic bands in our DFT code, for a guest in a void, 8 runs (101 atoms): 33 to 187 s each on one H100.", "searches for saddles and their ends with a learned potential, and not DFT, 6 runs (101 atoms): 3 to 28 s each on one shared H100.", "searches for lower electronic states, and single points in r²SCAN, PBEsol and RPBE, in our DFT code, 7 runs (100 to 101 atoms): 58 to 165 s each on one H100.", "r²SCAN relaxation of an element's crystal in our DFT code (1 atoms): 8 s on 8 vCPUs (AMD EPYC).", "PBEsol relaxation of an element's crystal in our DFT code (1 atoms): 7 s on 8 vCPUs (AMD EPYC).", "RPBE relaxation of an element's crystal in our DFT code (1 atoms): 8 s on 8 vCPUs (AMD EPYC).", "searches for lower electronic states, and single points in r²SCAN, PBEsol and RPBE, in our DFT code, 2 runs (100 atoms): 49 to 52 s each on one H200."]}